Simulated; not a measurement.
{"formula": "Sr2ScO3Cl", "space_group": "P4/nmm", "property": "relaxed structure and formation energy", "method": {"name": "r²SCAN", "program": "dft", "known_error": "On oxides and halides in our tests, it missed measured formation enthalpies by 0.07 eV per atom and volumes by 1% on average. Its competing phases and elements may have used any of our builds. Put on one zero, their energies agreed within 0.13 meV per atom in nine of ten, but about one magnetic run in fifty ended in another state."}, "notes": ["The hull is built from a list of measured and predicted phases of these elements, in the same method. Most of those were relaxed by a learned potential and then loosely by DFT, which in a few left the potential's cell as it was.", "In our tests the cohesive energies of 22 transition metals missed by 0.4 eV per atom on average, and a compound carries its elements' errors in proportion.", "A label such as Sr1 counts that element's sites, in the structure's order.", "Our list of phases has no other structure of this formula, so none was compared.", "The gap in r²SCAN is typically 20 to 30% too narrow, by our tests."], "caution": "Some of these results are doubtful; see the notes after them.", "structure": {"origin_choice": 2, "cell": {"a": 4.08, "c": 14.119}, "sites": [["Sr", "2c", 0.25, 0.25, 0.0958], ["Sr", "2c", 0.25, 0.25, 0.3474], ["Sc", "2c", 0.25, 0.25, 0.7863], ["O", "2c", 0.25, 0.25, 0.926], ["O", "4f", 0.75, 0.25, 0.2366], ["Cl", "2c", 0.25, 0.25, 0.5753]], "relaxed_in": "r²SCAN", "before_relaxation": {"source": "a calculated one from the Open Quantum Materials Database", "space_group": "P4/nmm", "origin_choice": 2, "cell": {"a": 4.082, "c": 14.064}, "sites": [["Sr", "2c", 0.25, 0.25, 0.0963], ["Sr", "2c", 0.25, 0.25, 0.3497], ["Sc", "2c", 0.25, 0.25, 0.7853], ["O", "2c", 0.25, 0.25, 0.9263], ["O", "4f", 0.75, 0.25, 0.2381], ["Cl", "2c", 0.25, 0.25, 0.5735]]}}, "values": {"formation_energy_eV_per_atom": -3.325, "energy_above_hull_meV_per_atom": 0, "cohesive_energy_eV_per_atom": 5.82, "band_gap_eV": 4.61, "gap_is_direct": false, "least_direct_gap_eV": 4.88, "density_g_per_cm3": 4.29, "volume_Å3_per_atom": 16.79, "magnetic_order": "none", "dimensions_of_bonding": 3, "is_polar": false, "nearest_neighbours_Å": {"Sc–O": 1.97, "Sr–O": 2.4, "Sc–Cl": 2.98}, "neighbours": {"Sr1": "9 O (1 at 2.40, 4 at 2.85 and 4 at 2.90 Å)", "Sr2": "4 O at 2.57 Å and 5 Cl (4 at 3.08 and 1 at 3.22 Å)", "Sc": "5 O (1 at 1.97 and 4 at 2.07 Å) and 1 Cl at 2.98 Å [ScO₅Cl octahedron, uneven bonds, angles 81 to 99°]", "O1": "1 Sc at 1.97 Å and 5 Sr (1 at 2.40 and 4 at 2.90 Å)", "O2": "2 Sc at 2.07 Å (162° apart) and 4 Sr (2 at 2.57 and 2 at 2.85 Å)", "Cl": "1 Sc at 2.98 Å and 5 Sr (4 at 3.08 and 1 at 3.22 Å)"}, "shortest_distances_of_other_pairs_Å": {"Sr–Sc": 3.33, "Sr–Sr": 3.55}, "lowest_mixture_of_other_formulas": [{"formula": "SrSc2O4", "space_group": "Pnma", "share_of_atoms": 0.5, "formation_energy_eV_per_atom": -3.647, "structure_is_from": "the Materials Project"}, {"formula": "Sr4OCl6", "space_group": "P6_3mc", "share_of_atoms": 0.262, "formation_energy_eV_per_atom": -2.928, "structure_is_from": "the Materials Project"}, {"formula": "SrO", "space_group": "Fm-3m", "share_of_atoms": 0.238, "formation_energy_eV_per_atom": -2.976, "structure_is_from": "the Materials Project"}], "energy_above_that_mixture_meV_per_atom": -26}, "notes_on_the_results": {"notes": ["A learned potential took the relaxation's first steps, and DFT finished it. Its relaxation looked for no distortion of lower symmetry, except any that an order of spins or orbitals brings. A separate calculation of its harmonic phonons, in the same method, gave an imaginary mode. That may mean that the crystal would distort at 0 K. These values are for the structure as given.", "Through its 9 O, Sr1 shares faces with 5 Sr and 4 Sc, edges with 4 Sr, and corners with 8 Sr and 1 Sc. Through its 4 O and 5 Cl, Sr2 shares faces with 5 Sr and 4 Sc, edges with 4 Sr, and corners with 8 Sr and 1 Sc. Through its 5 O and 1 Cl, Sc shares faces with 8 Sr, and corners with 2 Sr and 4 Sc (Sc–O–Sc 162°).", "The formation energy is relative to fcc Sr (ferromagnetic in r²SCAN, unlike the real metal; the moments lower that metal by about 8 meV per Sr atom), hcp Sc (ferromagnetic in r²SCAN, unlike the real metal; the moments lower that metal by about 40 meV per Sc atom), O₂ molecules and Cl₂ molecules.", "The relaxed crystal is itself among the listed phases, one from OQMD.", "No moments survive from a start with parallel spins.", "The band gap is indirect, from A to Γ. The least direct gap lies at Γ."]}, "run_times": {"relaxation_and_ground_state": ["r²SCAN single point, 2 runs (14 atoms): 11 s (36 k-points, spin-polarised) and 14 s (243 k-points) on 4 vCPUs (AMD EPYC).", "r²SCAN relaxation (14 atoms, 36 k-points, 5 steps): 10 s on 4 vCPUs (AMD EPYC).", "r²SCAN single point with band energies, 2 runs (14 atoms, 36 k-points): 8 s (bands at 11 k-points) and 13 s (bands at 43 k-points) on 4 vCPUs (AMD EPYC).", "Together these used 3.7 vCPU-minutes."]}}